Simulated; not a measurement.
{"material": "amorphous Nb₀.₅Ti₀.₅O₁.₃₇N₀.₅₉ on GaN", "family": "amorphous insulators on GaN and silicon carbide", "design": {"channel": "GaN", "host": "Ti", "guest": "Nb", "share": 0.5, "nitrogen": 0.3}, "what": "one periodic stack of amorphous Nb₀.₅Ti₀.₅O₁.₃₇N₀.₅₉ and GaN(0001), with two interfaces", "formula": "Ga120Nb19Ti19H18N145O57", "method": "Quenched from the melt with the learned potential PET-MAD, and partly relaxed in r²SCAN with the channel's inner planes held. The barriers use this stack's line-up, HSE06 edges for the channel, and dielectric-dependent PBE0 edges for the vibrating glass. The channel is two mirrored halves, whose backs are capped with hydrogen and face each other across a gap.", "check_against_measurements": {"summary": "Barriers for holes were compared with 18 photoemission values from three groups, mostly of simple oxides on GaN. A change of insulator within one group's values was 0.63 eV off, against 1.03 eV for predicting no change, but among the metal oxides alone it was hardly better than predicting no change. Barriers for electrons failed the same check (1.6 eV off, no better than no change), and oxynitrides, the interface's own dipole and the other properties are unchecked.", "properties": {"barrier for holes": {"bar": "missed, with an error in a change of 0.63 eV, where 0.5 was allowed and predicting no change gives 1.03", "least_change_taken_as_resolved": "0.65 eV"}}, "failed": {"barrier for electrons": "an error in a change of 1.63 eV, against a bar of 0.50 and 1.60 for predicting no change"}}, "known_limit": "Against 12 measured cases on GaN and SiC, ten of this method's conduction edges were within about 0.8 eV, as often high as low. MgO's was about 3 eV too low, and that of an oxide of Al and Ti 1.5 eV too high. So a change in the barrier for electrons between insulators was no better than predicting none.", "caveats": ["By our own rule, a cell is partly crystallised if its cations' strongest Bragg peak is over half a perfect crystal's. Glassy ones have 0.15 to 0.4 of it, and some lie between.", "The hybrid's gaps of these glasses can miss those of real films by about 2 eV either way. Silica's is 9.9 eV against a measured 8.9 (Afanas'ev and Stesmans, 2000), and MgO's barriers on GaN are 2.3 eV for holes and 0.1 for electrons, against a measured 1.2 and 2.8 (Supardan and colleagues, 2019)."], "against_photoemission": "This very pair wasn't compared. In the check's TiO₂ on GaN, the insulator's conduction edge over the channel's valence edge is 0.53 eV above one group's measured value, and the barrier for holes is 0.34 eV above one group's measured value. Nitrogen moves the valence edge, and this design may miss by another amount.", "quench_ps": 13.8, "partly_crystallised": false, "strongest_bragg_peak_of_the_cations": 0.361, "barriers_ev": {"electrons": 0.044, "holes": -0.147}, "r2scan_gap_at_one_k_point_ev": 2.001, "largest_force_left_ev_angstrom": 0.095, "structure_from_learned_potential": {"lattice_angstrom": [[9.567, 5.524, 0.0], [-9.567, 5.524, 0.0], [0.0, 0.0, 46.498]], "sites_fractional": [["Ga", 0.9995, 0.5066, 0.6021], ["Ga", 0.1667, 0.8389, 0.6042], ["Ga", 0.9971, 0.0039, 0.5976], ["Ga", 0.1658, 0.3405, 0.6021], ["Ga", 0.3322, 0.6725, 0.6017], ["Ga", 0.3301, 0.168, 0.6058], ["Ga", 0.4991, 0.5024, 0.6034], ["Ga", 0.6591, 0.8331, 0.605], ["Ga", 0.4988, 0.0045, 0.6036], ["Ga", 0.6661, 0.339, 0.6033], ["Ga", 0.8262, 0.6686, 0.6028], ["Ga", 0.8348, 0.1804, 0.6047], ["N", 0.1655, 0.6738, 0.5886], ["N", 0.3316, 0.0047, 0.5903], ["N", 0.1643, 0.1705, 0.5894], ["N", 0.3343, 0.5055, 0.5894], ["N", 0.4991, 0.8391, 0.589], ["N", 0.4953, 0.3328, 0.59], ["N", 0.6608, 0.6706, 0.5889], ["N", 0.8292, 0.0054, 0.5921], ["N", 0.6655, 0.1716, 0.5901], ["N", 0.8325, 0.5056, 0.589], ["N", 0.9972, 0.8362, 0.5904], ["N", 0.0017, 0.3402, 0.5887], ["Ga", 0.1666, 0.6676, 0.5472], ["Ga", 0.3334, 0.0008, 0.5481], ["Ga", 0.1684, 0.1684, 0.547], ["Ga", 0.3342, 0.5012, 0.5474], ["Ga", 0.5, 0.8342, 0.5475], ["Ga", 0.4993, 0.333, 0.548], ["Ga", 0.6652, 0.667, 0.5474], ["Ga", 0.8308, 0.0006, 0.5477], ["Ga", 0.6663, 0.1674, 0.5479], ["Ga", 0.8331, 0.5003, 0.5473], ["Ga", 1.0, 0.8321, 0.5472], ["Ga", 0.0003, 0.3342, 0.5472], ["N", 0.0, 0.5, 0.5338], ["N", 0.1667, 0.8333, 0.5338], ["N", 0.0, 0.0, 0.5338], ["N", 0.1667, 0.3333, 0.5338], ["N", 0.3333, 0.6667, 0.5338], ["N", 0.3333, 0.1667, 0.5338], ["N", 0.5, 0.5, 0.5338], ["N", 0.6667, 0.8333, 0.5338], ["N", 0.5, 0.0, 0.5338], ["N", 0.6667, 0.3333, 0.5338], ["N", 0.8333, 0.6667, 0.5338], ["N", 0.8333, 0.1667, 0.5338], ["Ga", 0.0, 0.5, 0.4917], ["Ga", 0.1667, 0.8333, 0.4917], ["Ga", 0.0, 0.0, 0.4917], ["Ga", 0.1667, 0.3333, 0.4917], ["Ga", 0.3333, 0.6667, 0.4917], ["Ga", 0.3333, 0.1667, 0.4917], ["Ga", 0.5, 0.5, 0.4917], ["Ga", 0.6667, 0.8333, 0.4917], ["Ga", 0.5, 0.0, 0.4917], ["Ga", 0.6667, 0.3333, 0.4917], ["Ga", 0.8333, 0.6667, 0.4917], ["Ga", 0.8333, 0.1667, 0.4917], ["N", 0.1667, 0.6667, 0.4779], ["N", 0.3333, 1.0, 0.4779], ["N", 0.1667, 0.1667, 0.4779], ["N", 0.3333, 0.5, 0.4779], ["N", 0.5, 0.8333, 0.4779], ["N", 0.5, 0.3333, 0.4779], ["N", 0.6667, 0.6667, 0.4779], ["N", 0.8333, 1.0, 0.4779], ["N", 0.6667, 0.1667, 0.4779], ["N", 0.8333, 0.5, 0.4779], ["N", 0.0, 0.8333, 0.4779], ["N", 1.0, 0.3333, 0.4779], ["Ga", 0.1667, 0.6667, 0.4358], ["Ga", 0.3333, 1.0, 0.4358], ["Ga", 0.1667, 0.1667, 0.4358], ["Ga", 0.3333, 0.5, 0.4358], ["Ga", 0.5, 0.8333, 0.4358], ["Ga", 0.5, 0.3333, 0.4358], ["Ga", 0.6667, 0.6667, 0.4358], ["Ga", 0.8333, 1.0, 0.4358], ["Ga", 0.6667, 0.1667, 0.4358], ["Ga", 0.8333, 0.5, 0.4358], ["Ga", 0.0, 0.8333, 0.4358], ["Ga", 1.0, 0.3333, 0.4358], ["N", 0.0, 0.5, 0.4221], ["N", 0.1667, 0.8333, 0.4221], ["N", 0.0, 0.0, 0.4221], ["N", 0.1667, 0.3333, 0.4221], ["N", 0.3333, 0.6667, 0.4221], ["N", 0.3333, 0.1667, 0.4221], ["N", 0.5, 0.5, 0.4221], ["N", 0.6667, 0.8333, 0.4221], ["N", 0.5, 0.0, 0.4221], ["N", 0.6667, 0.3333, 0.4221], ["N", 0.8333, 0.6667, 0.4221], ["N", 0.8333, 0.1667, 0.4221], ["Ga", 0.0, 0.5, 0.38], ["Ga", 0.1667, 0.8333, 0.38], ["Ga", 0.0, 0.0, 0.38], ["Ga", 0.1667, 0.3333, 0.38], ["Ga", 0.3333, 0.6667, 0.38], ["Ga", 0.3333, 0.1667, 0.38], ["Ga", 0.5, 0.5, 0.38], ["Ga", 0.6667, 0.8333, 0.38], ["Ga", 0.5, 0.0, 0.38], ["Ga", 0.6667, 0.3333, 0.38], ["Ga", 0.8333, 0.6667, 0.38], ["Ga", 0.8333, 0.1667, 0.38], ["N", 0.1667, 0.6667, 0.3662], ["N", 0.3333, 1.0, 0.3662], ["N", 0.1667, 0.1667, 0.3662], ["N", 0.3333, 0.5, 0.3662], ["N", 0.5, 0.8333, 0.3662], ["N", 0.5, 0.3333, 0.3662], ["N", 0.6667, 0.6667, 0.3662], ["N", 0.8333, 1.0, 0.3662], ["N", 0.6667, 0.1667, 0.3662], ["N", 0.8333, 0.5, 0.3662], ["N", 0.0, 0.8333, 0.3662], ["N", 1.0, 0.3333, 0.3662], ["H", 0.3333, 1.0, 0.3443], ["H", 0.1667, 0.1667, 0.3443], ["H", 0.3333, 0.5, 0.3443], ["H", 0.5, 0.8333, 0.3443], ["H", 0.6667, 0.6667, 0.3443], ["H", 0.6667, 0.1667, 0.3443], ["H", 0.8333, 0.5, 0.3443], ["H", 0.0, 0.8333, 0.3443], ["H", 1.0, 0.3333, 0.3443], ["Ga", 0.997, 0.5011, 0.001], ["Ga", 0.1663, 0.8328, 0.9999], ["Ga", 0.9983, 0.999, 0.0002], ["Ga", 0.1638, 0.3346, 0.0006], ["Ga", 0.3278, 0.6661, 1.0], ["Ga", 0.3335, 0.166, 0.9993], ["Ga", 0.498, 0.4991, 0.0009], ["Ga", 0.6652, 0.8313, 0.0022], ["Ga", 0.5005, 0.0003, 0.0005], ["Ga", 0.6642, 0.3332, 0.9983], ["Ga", 0.829, 0.6643, 0.9999], ["Ga", 0.8332, 0.1692, 0.0014], ["N", 0.1637, 0.6677, 0.0147], ["N", 0.3311, 0.9995, 0.0139], ["N", 0.166, 0.1669, 0.0127], ["N", 0.3315, 0.5006, 0.0138], ["N", 0.4973, 0.8315, 0.0136], ["N", 0.497, 0.3317, 0.0137], ["N", 0.6645, 0.664, 0.0149], ["N", 0.8329, 0.0009, 0.0138], ["N", 0.6661, 0.1683, 0.0136], ["N", 0.8292, 0.4988, 0.0142], ["N", 0.998, 0.8317, 0.0129], ["N", 0.9995, 0.336, 0.0147], ["Ga", 0.1664, 0.667, 0.0561], ["Ga", 0.3329, 0.0, 0.0557], ["Ga", 0.1673, 0.1669, 0.0554], ["Ga", 0.3333, 0.5003, 0.0558], ["Ga", 0.4992, 0.8329, 0.0558], ["Ga", 0.5, 0.3329, 0.0556], ["Ga", 0.6666, 0.6657, 0.0563], ["Ga", 0.8337, 0.0004, 0.056], ["Ga", 0.6666, 0.1675, 0.0557], ["Ga", 0.8324, 0.4996, 0.0557], ["Ga", 0.9998, 0.8326, 0.0555], ["Ga", 0.0003, 0.3342, 0.0563], ["N", 0.0, 0.5, 0.0696], ["N", 0.1667, 0.8333, 0.0696], ["N", 0.0, 0.0, 0.0696], ["N", 0.1667, 0.3333, 0.0696], ["N", 0.3333, 0.6667, 0.0696], ["N", 0.3333, 0.1667, 0.0696], ["N", 0.5, 0.5, 0.0696], ["N", 0.6667, 0.8333, 0.0696], ["N", 0.5, 0.0, 0.0696], ["N", 0.6667, 0.3333, 0.0696], ["N", 0.8333, 0.6667, 0.0696], ["N", 0.8333, 0.1667, 0.0696], ["Ga", 0.0, 0.5, 0.1117], ["Ga", 0.1667, 0.8333, 0.1117], ["Ga", 0.0, 0.0, 0.1117], ["Ga", 0.1667, 0.3333, 0.1117], ["Ga", 0.3333, 0.6667, 0.1117], ["Ga", 0.3333, 0.1667, 0.1117], ["Ga", 0.5, 0.5, 0.1117], ["Ga", 0.6667, 0.8333, 0.1117], ["Ga", 0.5, 0.0, 0.1117], ["Ga", 0.6667, 0.3333, 0.1117], ["Ga", 0.8333, 0.6667, 0.1117], ["Ga", 0.8333, 0.1667, 0.1117], ["N", 0.1667, 0.6667, 0.1255], ["N", 0.3333, 1.0, 0.1255], ["N", 0.1667, 0.1667, 0.1255], ["N", 0.3333, 0.5, 0.1255], ["N", 0.5, 0.8333, 0.1255], ["N", 0.5, 0.3333, 0.1255], ["N", 0.6667, 0.6667, 0.1255], ["N", 0.8333, 1.0, 0.1255], ["N", 0.6667, 0.1667, 0.1255], ["N", 0.8333, 0.5, 0.1255], ["N", 0.0, 0.8333, 0.1255], ["N", 1.0, 0.3333, 0.1255], ["Ga", 0.1667, 0.6667, 0.1676], ["Ga", 0.3333, 1.0, 0.1676], ["Ga", 0.1667, 0.1667, 0.1676], ["Ga", 0.3333, 0.5, 0.1676], ["Ga", 0.5, 0.8333, 0.1676], ["Ga", 0.5, 0.3333, 0.1676], ["Ga", 0.6667, 0.6667, 0.1676], ["Ga", 0.8333, 1.0, 0.1676], ["Ga", 0.6667, 0.1667, 0.1676], ["Ga", 0.8333, 0.5, 0.1676], ["Ga", 0.0, 0.8333, 0.1676], ["Ga", 1.0, 0.3333, 0.1676], ["N", 0.0, 0.5, 0.1813], ["N", 0.1667, 0.8333, 0.1813], ["N", 0.0, 0.0, 0.1813], ["N", 0.1667, 0.3333, 0.1813], ["N", 0.3333, 0.6667, 0.1813], ["N", 0.3333, 0.1667, 0.1813], ["N", 0.5, 0.5, 0.1813], ["N", 0.6667, 0.8333, 0.1813], ["N", 0.5, 0.0, 0.1813], ["N", 0.6667, 0.3333, 0.1813], ["N", 0.8333, 0.6667, 0.1813], ["N", 0.8333, 0.1667, 0.1813], ["Ga", 0.0, 0.5, 0.2234], ["Ga", 0.1667, 0.8333, 0.2234], ["Ga", 0.0, 0.0, 0.2234], ["Ga", 0.1667, 0.3333, 0.2234], ["Ga", 0.3333, 0.6667, 0.2234], ["Ga", 0.3333, 0.1667, 0.2234], ["Ga", 0.5, 0.5, 0.2234], ["Ga", 0.6667, 0.8333, 0.2234], ["Ga", 0.5, 0.0, 0.2234], ["Ga", 0.6667, 0.3333, 0.2234], ["Ga", 0.8333, 0.6667, 0.2234], ["Ga", 0.8333, 0.1667, 0.2234], ["N", 0.1667, 0.6667, 0.2372], ["N", 0.3333, 1.0, 0.2372], ["N", 0.1667, 0.1667, 0.2372], ["N", 0.3333, 0.5, 0.2372], ["N", 0.5, 0.8333, 0.2372], ["N", 0.5, 0.3333, 0.2372], ["N", 0.6667, 0.6667, 0.2372], ["N", 0.8333, 1.0, 0.2372], ["N", 0.6667, 0.1667, 0.2372], ["N", 0.8333, 0.5, 0.2372], ["N", 0.0, 0.8333, 0.2372], ["N", 1.0, 0.3333, 0.2372], ["H", 0.3333, 1.0, 0.2591], ["H", 0.1667, 0.1667, 0.2591], ["H", 0.3333, 0.5, 0.2591], ["H", 0.5, 0.8333, 0.2591], ["H", 0.6667, 0.6667, 0.2591], ["H", 0.6667, 0.1667, 0.2591], ["H", 0.8333, 0.5, 0.2591], ["H", 0.0, 0.8333, 0.2591], ["H", 1.0, 0.3333, 0.2591], ["N", 0.1628, 0.4563, 0.7419], ["O", 0.6917, 0.2075, 0.7459], ["O", 0.1053, 0.9414, 0.9005], ["O", 0.7676, 0.5495, 0.801], ["O", 0.3217, 0.6921, 0.6411], ["N", 0.7261, 0.2145, 0.801], ["O", 0.9146, 0.1491, 0.8065], ["O", 0.8658, 0.1927, 0.9622], ["O", 0.4607, 0.7416, 0.7964], ["Ti", 0.1067, 0.5558, 0.7694], ["Nb", 0.8432, 0.5208, 0.9355], ["O", 0.6851, 0.3885, 0.6415], ["O", 0.7395, 0.9232, 0.7668], ["O", 0.4868, 0.4964, 0.9604], ["N", 0.4875, 0.0019, 0.9602], ["Nb", 0.9886, 0.2996, 0.9336], ["O", 0.9065, 0.8753, 0.73], ["Nb", 0.4623, 0.8098, 0.8959], ["Ti", 0.2553, 0.5915, 0.713], ["O", 0.5289, 0.3895, 0.6941], ["N", 0.3201, 0.4665, 0.6978], ["O", 0.864, 0.6272, 0.6889], ["Nb", 0.0592, 0.782, 0.8735], ["Ti", 0.9238, 0.3728, 0.6701], ["Nb", 0.3071, 0.9055, 0.7314], ["O", 0.1565, 0.3462, 0.9604], ["N", 0.6554, 0.6684, 0.6937], ["N", 0.3879, 0.9864, 0.8037], ["O", 0.6556, 0.5129, 0.9164], ["Ti", 0.3019, 0.8347, 0.8274], ["O", 0.6798, 0.1826, 0.862], ["Nb", 0.985, 0.99, 0.9215], ["N", 0.6564, 0.004, 0.696], ["O", 0.4792, 0.9351, 0.7523], ["Ti", 0.938, 0.9896, 0.759], ["O", 0.1919, 0.3567, 0.6416], ["O", 0.1035, 0.5528, 0.6894], ["N", 0.8042, 0.8337, 0.9085], ["Ti", 0.5457, 0.0977, 0.7811], ["N", 0.9137, 0.4502, 0.7673], ["O", 0.1307, 0.1396, 0.7497], ["N", 0.479, 0.6676, 0.9204], ["Nb", 0.691, 0.5215, 0.6669], ["O", 0.9048, 0.1556, 0.7457], ["O", 0.1564, 0.4888, 0.9168], ["Ti", 0.8516, 0.7852, 0.6943], ["N", 0.9783, 0.8967, 0.7912], ["O", 0.1841, 0.8323, 0.959], ["N", 0.9908, 0.6488, 0.9112], ["Nb", 0.6567, 0.1695, 0.901], ["O", 0.3477, 0.1599, 0.9587], ["Nb", 0.7649, 0.8406, 0.8648], ["O", 0.2851, 0.6408, 0.9611], ["O", 0.8358, 0.3298, 0.915], ["Ti", 0.7853, 0.1701, 0.713], ["O", 0.6758, 0.8053, 0.9635], ["Ti", 0.1855, 0.9756, 0.8026], ["Ti", 0.5132, 0.5527, 0.7195], ["Nb", 0.3324, 0.197, 0.7594], ["O", 0.5056, 0.0072, 0.6434], ["N", 0.6902, 0.7634, 0.824], ["O", 0.6844, 0.45, 0.742], ["O", 0.2249, 0.9575, 0.761], ["Ti", 0.1795, 0.6926, 0.6599], ["O", 0.5208, 0.2535, 0.7803], ["Ti", 0.4766, 0.6984, 0.835], ["O", 0.7777, 0.6697, 0.6404], ["O", 0.3406, 0.7962, 0.6912], ["N", 0.6566, 0.3538, 0.9582], ["N", 0.4303, 0.8198, 0.8531], ["Nb", 0.8372, 0.7376, 0.8126], ["O", 0.0055, 0.9902, 0.9603], ["Nb", 0.1279, 0.5174, 0.8331], ["O", 0.596, 0.6405, 0.7567], ["Ti", 0.5152, 0.3382, 0.9358], ["O", 0.8603, 0.2489, 0.6411], ["O", 0.1096, 0.64, 0.8608], ["O", 0.4525, 0.6968, 0.7262], ["O", 0.1978, 0.1907, 0.6935], ["O", 0.3044, 0.5344, 0.8401], ["Nb", 0.3196, 0.3397, 0.664], ["O", 0.0191, 0.5363, 0.6413], ["Nb", 0.5285, 0.8903, 0.6686], ["O", 0.5709, 0.7177, 0.8717], ["Nb", 0.364, 0.0087, 0.9378], ["N", 0.6119, 0.9787, 0.9051], ["O", 0.9587, 0.3487, 0.847], ["Nb", 0.5575, 0.7846, 0.7613], ["N", 0.292, 0.1628, 0.6457], ["Ti", 0.1483, 0.664, 0.939], ["O", 0.6269, 0.8346, 0.6438], ["O", 0.4277, 0.1393, 0.7297], ["Nb", 0.8951, 0.2607, 0.7773], ["Nb", 0.32, 0.488, 0.9335], ["O", 0.2595, 0.1568, 0.7996], ["O", 0.2039, 0.7138, 0.7416], ["Ti", 0.8188, 0.1807, 0.8367], ["Ti", 0.7273, 0.4041, 0.7768], ["O", 0.1618, 0.8385, 0.6445], ["O", 0.8157, 0.0222, 0.8572], ["N", 0.4929, 0.1741, 0.9113], ["N", 0.3738, 0.368, 0.7449], ["N", 0.17, 0.6653, 0.8051], ["O", 0.9611, 0.2661, 0.6943], ["N", 0.9953, 0.1622, 0.9117], ["O", 0.0808, 0.4049, 0.7963], ["N", 0.8938, 0.7622, 0.8542], ["O", 0.3477, 0.3614, 0.9155], ["N", 0.7527, 0.3135, 0.6934], ["Ti", 0.1966, 0.3174, 0.7263], ["Ti", 0.1667, 0.0263, 0.6732], ["O", 0.491, 0.4763, 0.6436], ["O", 0.3048, 0.8216, 0.9117], ["O", 0.2128, 0.9361, 0.7007], ["O", 0.9786, 0.931, 0.6697], ["Ti", 0.6135, 0.2995, 0.718], ["Nb", 0.6593, 0.6857, 0.9345], ["N", 0.1759, 0.895, 0.8412], ["O", 0.8087, 0.6543, 0.9594], ["N", 0.9863, 0.5222, 0.9603]]}, "structure_after_r2scan": {"lattice_angstrom": [[9.567, 5.524, 0.0], [-9.567, 5.524, 0.0], [0.0, 0.0, 46.498]], "sites_fractional": [["Ga", 0.0016, 0.5043, 0.6024], ["Ga", 0.169, 0.8363, 0.6047], ["Ga", 0.9993, 0.0019, 0.5989], ["Ga", 0.1679, 0.3376, 0.6024], ["Ga", 0.3343, 0.6703, 0.602], ["Ga", 0.3325, 0.1654, 0.6054], ["Ga", 0.5015, 0.4997, 0.604], ["Ga", 0.6612, 0.8307, 0.6049], ["Ga", 0.5014, 0.0023, 0.6041], ["Ga", 0.6681, 0.3365, 0.603], ["Ga", 0.8283, 0.6661, 0.6031], ["Ga", 0.837, 0.1777, 0.6047], ["N", 0.1677, 0.6717, 0.5888], ["N", 0.3341, 0.0015, 0.5903], ["N", 0.1659, 0.1681, 0.5894], ["N", 0.3366, 0.5035, 0.5897], ["N", 0.5009, 0.8371, 0.5891], ["N", 0.4979, 0.3314, 0.5898], ["N", 0.663, 0.6682, 0.5892], ["N", 0.8312, 0.0031, 0.5918], ["N", 0.6676, 0.1692, 0.5901], ["N", 0.835, 0.5039, 0.589], ["N", 0.9995, 0.8343, 0.5906], ["N", 0.004, 0.3387, 0.5887], ["Ga", 0.1668, 0.6674, 0.5474], ["Ga", 0.3338, 0.0004, 0.5483], ["Ga", 0.1681, 0.168, 0.5472], ["Ga", 0.3345, 0.501, 0.5477], ["Ga", 0.5001, 0.8341, 0.5477], ["Ga", 0.4996, 0.3329, 0.548], ["Ga", 0.6653, 0.6666, 0.5477], ["Ga", 0.8314, 0.0004, 0.548], ["Ga", 0.6664, 0.1669, 0.5481], ["Ga", 0.8336, 0.5003, 0.5475], ["Ga", 0.0002, 0.8321, 0.5475], ["Ga", 0.0007, 0.3343, 0.5474], ["N", 0.0, 0.5, 0.5338], ["N", 0.1667, 0.8333, 0.5338], ["N", 0.0, 0.0, 0.5338], ["N", 0.1667, 0.3333, 0.5338], ["N", 0.3333, 0.6667, 0.5338], ["N", 0.3333, 0.1667, 0.5338], ["N", 0.5, 0.5, 0.5338], ["N", 0.6667, 0.8333, 0.5338], ["N", 0.5, 0.0, 0.5338], ["N", 0.6667, 0.3333, 0.5338], ["N", 0.8333, 0.6667, 0.5338], ["N", 0.8333, 0.1667, 0.5338], ["Ga", 0.0, 0.5, 0.4917], ["Ga", 0.1667, 0.8333, 0.4917], ["Ga", 0.0, 0.0, 0.4917], ["Ga", 0.1667, 0.3333, 0.4917], ["Ga", 0.3333, 0.6667, 0.4917], ["Ga", 0.3333, 0.1667, 0.4917], ["Ga", 0.5, 0.5, 0.4917], ["Ga", 0.6667, 0.8333, 0.4917], ["Ga", 0.5, 0.0, 0.4917], ["Ga", 0.6667, 0.3333, 0.4917], ["Ga", 0.8333, 0.6667, 0.4917], ["Ga", 0.8333, 0.1667, 0.4917], ["N", 0.1667, 0.6667, 0.4779], ["N", 0.3333, 1.0, 0.4779], ["N", 0.1667, 0.1667, 0.4779], ["N", 0.3333, 0.5, 0.4779], ["N", 0.5, 0.8333, 0.4779], ["N", 0.5, 0.3333, 0.4779], ["N", 0.6667, 0.6667, 0.4779], ["N", 0.8333, 1.0, 0.4779], ["N", 0.6667, 0.1667, 0.4779], ["N", 0.8333, 0.5, 0.4779], ["N", 0.0, 0.8333, 0.4779], ["N", 1.0, 0.3333, 0.4779], ["Ga", 0.1667, 0.6667, 0.4358], ["Ga", 0.3333, 1.0, 0.4358], ["Ga", 0.1667, 0.1667, 0.4358], ["Ga", 0.3333, 0.5, 0.4358], ["Ga", 0.5, 0.8333, 0.4358], ["Ga", 0.5, 0.3333, 0.4358], ["Ga", 0.6667, 0.6667, 0.4358], ["Ga", 0.8333, 1.0, 0.4358], ["Ga", 0.6667, 0.1667, 0.4358], ["Ga", 0.8333, 0.5, 0.4358], ["Ga", 0.0, 0.8333, 0.4358], ["Ga", 1.0, 0.3333, 0.4358], ["N", 0.0, 0.5, 0.4221], ["N", 0.1667, 0.8333, 0.4221], ["N", 0.0, 0.0, 0.4221], ["N", 0.1667, 0.3333, 0.4221], ["N", 0.3333, 0.6667, 0.4221], ["N", 0.3333, 0.1667, 0.4221], ["N", 0.5, 0.5, 0.4221], ["N", 0.6667, 0.8333, 0.4221], ["N", 0.5, 0.0, 0.4221], ["N", 0.6667, 0.3333, 0.4221], ["N", 0.8333, 0.6667, 0.4221], ["N", 0.8333, 0.1667, 0.4221], ["Ga", 0.0, 0.5, 0.38], ["Ga", 0.1667, 0.8333, 0.38], ["Ga", 0.0, 0.0, 0.38], ["Ga", 0.1667, 0.3333, 0.38], ["Ga", 0.3333, 0.6667, 0.38], ["Ga", 0.3333, 0.1667, 0.38], ["Ga", 0.5, 0.5, 0.38], ["Ga", 0.6667, 0.8333, 0.38], ["Ga", 0.5, 0.0, 0.38], ["Ga", 0.6667, 0.3333, 0.38], ["Ga", 0.8333, 0.6667, 0.38], ["Ga", 0.8333, 0.1667, 0.38], ["N", 0.1667, 0.6667, 0.3662], ["N", 0.3333, 1.0, 0.3662], ["N", 0.1667, 0.1667, 0.3662], ["N", 0.3333, 0.5, 0.3662], ["N", 0.5, 0.8333, 0.3662], ["N", 0.5, 0.3333, 0.3662], ["N", 0.6667, 0.6667, 0.3662], ["N", 0.8333, 1.0, 0.3662], ["N", 0.6667, 0.1667, 0.3662], ["N", 0.8333, 0.5, 0.3662], ["N", 0.0, 0.8333, 0.3662], ["N", 1.0, 0.3333, 0.3662], ["H", 0.3333, 1.0, 0.3443], ["H", 0.1667, 0.1667, 0.3443], ["H", 0.3333, 0.5, 0.3443], ["H", 0.5, 0.8333, 0.3443], ["H", 0.6667, 0.6667, 0.3443], ["H", 0.6667, 0.1667, 0.3443], ["H", 0.8333, 0.5, 0.3443], ["H", 0.0, 0.8333, 0.3443], ["H", 1.0, 0.3333, 0.3443], ["Ga", 0.9985, 0.4991, 0.0008], ["Ga", 0.1685, 0.8306, 0.9994], ["Ga", 0.0004, 0.9963, 0.9997], ["Ga", 0.1653, 0.3318, 0.0007], ["Ga", 0.3297, 0.663, 0.9999], ["Ga", 0.3356, 0.163, 0.9985], ["Ga", 0.4997, 0.4967, 0.0011], ["Ga", 0.6674, 0.8289, 0.0018], ["Ga", 0.5028, 0.9978, 0.0001], ["Ga", 0.6666, 0.3309, 0.9983], ["Ga", 0.831, 0.6616, 0.9997], ["Ga", 0.8355, 0.1671, 0.0011], ["N", 0.166, 0.6657, 0.0145], ["N", 0.3335, 0.9974, 0.0136], ["N", 0.168, 0.1641, 0.0125], ["N", 0.333, 0.4979, 0.0139], ["N", 0.4994, 0.8289, 0.0135], ["N", 0.4986, 0.3291, 0.0136], ["N", 0.6667, 0.6617, 0.0148], ["N", 0.8351, 0.9985, 0.0136], ["N", 0.6681, 0.1655, 0.0136], ["N", 0.831, 0.497, 0.0142], ["N", 0.0, 0.8293, 0.0128], ["N", 0.0014, 0.3341, 0.0146], ["Ga", 0.1665, 0.6668, 0.0559], ["Ga", 0.3331, 0.9998, 0.0555], ["Ga", 0.1675, 0.1664, 0.0552], ["Ga", 0.3334, 0.5001, 0.0558], ["Ga", 0.4994, 0.8327, 0.0557], ["Ga", 0.5, 0.3324, 0.0554], ["Ga", 0.6669, 0.6655, 0.0562], ["Ga", 0.8339, 0.0001, 0.0558], ["Ga", 0.6667, 0.1671, 0.0556], ["Ga", 0.8326, 0.4994, 0.0557], ["Ga", 0.0001, 0.8323, 0.0553], ["Ga", 0.0005, 0.3341, 0.0561], ["N", 0.0, 0.5, 0.0696], ["N", 0.1667, 0.8333, 0.0696], ["N", 0.0, 0.0, 0.0696], ["N", 0.1667, 0.3333, 0.0696], ["N", 0.3333, 0.6667, 0.0696], ["N", 0.3333, 0.1667, 0.0696], ["N", 0.5, 0.5, 0.0696], ["N", 0.6667, 0.8333, 0.0696], ["N", 0.5, 0.0, 0.0696], ["N", 0.6667, 0.3333, 0.0696], ["N", 0.8333, 0.6667, 0.0696], ["N", 0.8333, 0.1667, 0.0696], ["Ga", 0.0, 0.5, 0.1117], ["Ga", 0.1667, 0.8333, 0.1117], ["Ga", 0.0, 0.0, 0.1117], ["Ga", 0.1667, 0.3333, 0.1117], ["Ga", 0.3333, 0.6667, 0.1117], ["Ga", 0.3333, 0.1667, 0.1117], ["Ga", 0.5, 0.5, 0.1117], ["Ga", 0.6667, 0.8333, 0.1117], ["Ga", 0.5, 0.0, 0.1117], ["Ga", 0.6667, 0.3333, 0.1117], ["Ga", 0.8333, 0.6667, 0.1117], ["Ga", 0.8333, 0.1667, 0.1117], ["N", 0.1667, 0.6667, 0.1255], ["N", 0.3333, 1.0, 0.1255], ["N", 0.1667, 0.1667, 0.1255], ["N", 0.3333, 0.5, 0.1255], ["N", 0.5, 0.8333, 0.1255], ["N", 0.5, 0.3333, 0.1255], ["N", 0.6667, 0.6667, 0.1255], ["N", 0.8333, 1.0, 0.1255], ["N", 0.6667, 0.1667, 0.1255], ["N", 0.8333, 0.5, 0.1255], ["N", 0.0, 0.8333, 0.1255], ["N", 1.0, 0.3333, 0.1255], ["Ga", 0.1667, 0.6667, 0.1676], ["Ga", 0.3333, 1.0, 0.1676], ["Ga", 0.1667, 0.1667, 0.1676], ["Ga", 0.3333, 0.5, 0.1676], ["Ga", 0.5, 0.8333, 0.1676], ["Ga", 0.5, 0.3333, 0.1676], ["Ga", 0.6667, 0.6667, 0.1676], ["Ga", 0.8333, 1.0, 0.1676], ["Ga", 0.6667, 0.1667, 0.1676], ["Ga", 0.8333, 0.5, 0.1676], ["Ga", 0.0, 0.8333, 0.1676], ["Ga", 1.0, 0.3333, 0.1676], ["N", 0.0, 0.5, 0.1813], ["N", 0.1667, 0.8333, 0.1813], ["N", 0.0, 0.0, 0.1813], ["N", 0.1667, 0.3333, 0.1813], ["N", 0.3333, 0.6667, 0.1813], ["N", 0.3333, 0.1667, 0.1813], ["N", 0.5, 0.5, 0.1813], ["N", 0.6667, 0.8333, 0.1813], ["N", 0.5, 0.0, 0.1813], ["N", 0.6667, 0.3333, 0.1813], ["N", 0.8333, 0.6667, 0.1813], ["N", 0.8333, 0.1667, 0.1813], ["Ga", 0.0, 0.5, 0.2234], ["Ga", 0.1667, 0.8333, 0.2234], ["Ga", 0.0, 0.0, 0.2234], ["Ga", 0.1667, 0.3333, 0.2234], ["Ga", 0.3333, 0.6667, 0.2234], ["Ga", 0.3333, 0.1667, 0.2234], ["Ga", 0.5, 0.5, 0.2234], ["Ga", 0.6667, 0.8333, 0.2234], ["Ga", 0.5, 0.0, 0.2234], ["Ga", 0.6667, 0.3333, 0.2234], ["Ga", 0.8333, 0.6667, 0.2234], ["Ga", 0.8333, 0.1667, 0.2234], ["N", 0.1667, 0.6667, 0.2372], ["N", 0.3333, 1.0, 0.2372], ["N", 0.1667, 0.1667, 0.2372], ["N", 0.3333, 0.5, 0.2372], ["N", 0.5, 0.8333, 0.2372], ["N", 0.5, 0.3333, 0.2372], ["N", 0.6667, 0.6667, 0.2372], ["N", 0.8333, 1.0, 0.2372], ["N", 0.6667, 0.1667, 0.2372], ["N", 0.8333, 0.5, 0.2372], ["N", 0.0, 0.8333, 0.2372], ["N", 1.0, 0.3333, 0.2372], ["H", 0.3333, 1.0, 0.2591], ["H", 0.1667, 0.1667, 0.2591], ["H", 0.3333, 0.5, 0.2591], ["H", 0.5, 0.8333, 0.2591], ["H", 0.6667, 0.6667, 0.2591], ["H", 0.6667, 0.1667, 0.2591], ["H", 0.8333, 0.5, 0.2591], ["H", 0.0, 0.8333, 0.2591], ["H", 1.0, 0.3333, 0.2591], ["N", 0.1744, 0.4415, 0.7418], ["O", 0.6999, 0.1948, 0.7456], ["O", 0.1144, 0.9322, 0.9001], ["O", 0.772, 0.5327, 0.8], ["O", 0.3256, 0.6865, 0.6414], ["N", 0.7322, 0.1844, 0.8013], ["O", 0.9308, 0.1351, 0.8073], ["O", 0.87, 0.1877, 0.9622], ["O", 0.4712, 0.7256, 0.7962], ["Ti", 0.1152, 0.5382, 0.7697], ["Nb", 0.8465, 0.5107, 0.9345], ["O", 0.6907, 0.376, 0.6414], ["O", 0.7492, 0.9035, 0.7661], ["O", 0.4904, 0.4914, 0.9609], ["N", 0.4926, 0.9935, 0.9599], ["Nb", 0.9935, 0.2906, 0.9333], ["O", 0.9182, 0.8602, 0.7288], ["Nb", 0.4689, 0.7989, 0.8956], ["Ti", 0.2661, 0.5765, 0.7131], ["O", 0.5403, 0.3774, 0.6937], ["N", 0.327, 0.4508, 0.6977], ["O", 0.8782, 0.6159, 0.6877], ["Nb", 0.0706, 0.7724, 0.8735], ["Ti", 0.9337, 0.3625, 0.6704], ["Nb", 0.315, 0.8879, 0.7302], ["O", 0.1604, 0.3381, 0.9607], ["N", 0.6684, 0.6554, 0.6936], ["N", 0.3947, 0.968, 0.8035], ["O", 0.6612, 0.5025, 0.9167], ["Ti", 0.3095, 0.817, 0.8276], ["O", 0.692, 0.1693, 0.8622], ["Nb", 0.9917, 0.9787, 0.9212], ["N", 0.6672, 0.9955, 0.6957], ["O", 0.4893, 0.9175, 0.7524], ["Ti", 0.9477, 0.9711, 0.7586], ["O", 0.1957, 0.3469, 0.6418], ["O", 0.1147, 0.5426, 0.6893], ["N", 0.8098, 0.822, 0.909], ["Ti", 0.5534, 0.0772, 0.7812], ["N", 0.9206, 0.43, 0.7678], ["O", 0.1396, 0.123, 0.7494], ["N", 0.4833, 0.6555, 0.9198], ["Nb", 0.7003, 0.5095, 0.6673], ["O", 0.914, 0.1407, 0.7459], ["O", 0.1605, 0.4779, 0.917], ["Ti", 0.8635, 0.7727, 0.6932], ["N", 0.9853, 0.8777, 0.7906], ["O", 0.1893, 0.8257, 0.9588], ["N", 0.999, 0.6386, 0.911], ["Nb", 0.6635, 0.159, 0.9008], ["O", 0.3531, 0.1526, 0.9581], ["Nb", 0.7704, 0.8209, 0.8653], ["O", 0.2894, 0.6329, 0.9611], ["O", 0.8408, 0.3222, 0.9149], ["Ti", 0.7977, 0.1586, 0.7135], ["O", 0.6798, 0.7996, 0.9633], ["Ti", 0.1925, 0.958, 0.802], ["Ti", 0.5238, 0.5384, 0.7196], ["Nb", 0.3413, 0.1772, 0.7586], ["O", 0.5119, 0.0006, 0.6438], ["N", 0.6988, 0.7463, 0.8237], ["O", 0.6931, 0.4366, 0.741], ["O", 0.2352, 0.9402, 0.7606], ["Ti", 0.183, 0.6838, 0.6606], ["O", 0.5298, 0.2345, 0.779], ["Ti", 0.4878, 0.682, 0.8348], ["O", 0.7827, 0.6596, 0.6408], ["O", 0.3513, 0.7897, 0.6919], ["N", 0.66, 0.3434, 0.9581], ["N", 0.443, 0.8066, 0.8527], ["Nb", 0.8448, 0.7191, 0.8131], ["O", 0.0101, 0.9804, 0.96], ["Nb", 0.1372, 0.5006, 0.8336], ["O", 0.5998, 0.622, 0.756], ["Ti", 0.5187, 0.3253, 0.9355], ["O", 0.867, 0.2393, 0.6415], ["O", 0.1251, 0.63, 0.8606], ["O", 0.4638, 0.6832, 0.725], ["O", 0.2051, 0.1759, 0.6933], ["O", 0.3135, 0.519, 0.8404], ["Nb", 0.3239, 0.3279, 0.6636], ["O", 0.0255, 0.5299, 0.6415], ["Nb", 0.536, 0.8828, 0.6685], ["O", 0.5775, 0.7015, 0.8719], ["Nb", 0.3708, 0.9989, 0.9371], ["N", 0.6176, 0.9675, 0.9052], ["O", 0.9689, 0.3325, 0.8472], ["Nb", 0.5652, 0.7709, 0.7608], ["N", 0.2982, 0.1514, 0.6453], ["Ti", 0.1531, 0.6564, 0.939], ["O", 0.6298, 0.8235, 0.6436], ["O", 0.4348, 0.118, 0.7282], ["Nb", 0.9021, 0.2422, 0.7781], ["Nb", 0.3242, 0.478, 0.9338], ["O", 0.2687, 0.139, 0.7988], ["O", 0.2144, 0.6975, 0.7419], ["Ti", 0.8323, 0.1608, 0.8373], ["Ti", 0.7334, 0.3885, 0.7752], ["O", 0.168, 0.8323, 0.6448], ["O", 0.8268, 0.004, 0.8577], ["N", 0.4984, 0.1653, 0.9104], ["N", 0.3833, 0.3478, 0.7441], ["N", 0.1797, 0.6487, 0.8051], ["O", 0.9708, 0.2549, 0.6943], ["N", 0.9989, 0.1506, 0.9121], ["O", 0.0907, 0.3901, 0.7963], ["N", 0.9014, 0.7453, 0.8547], ["O", 0.3526, 0.3509, 0.9163], ["N", 0.7641, 0.3034, 0.6936], ["Ti", 0.2061, 0.3008, 0.7262], ["Ti", 0.1727, 0.0127, 0.6728], ["O", 0.4941, 0.4652, 0.6436], ["O", 0.3107, 0.8126, 0.9112], ["O", 0.2097, 0.9154, 0.7011], ["O", 0.9864, 0.9226, 0.6679], ["Ti", 0.6203, 0.2823, 0.7173], ["Nb", 0.6628, 0.6768, 0.9351], ["N", 0.1848, 0.8803, 0.8409], ["O", 0.8117, 0.6454, 0.9594], ["N", 0.9895, 0.5166, 0.9602]]}, "definitions": "The barrier for holes is the channel's valence edge less the insulator's, and that for electrons is the insulator's conduction edge less the channel's. By our own rule, the glass's valence edge passes over one filled level for every 20 anions, which in oxides usually puts it 0.2 to 0.7 eV under the highest, and with nitrogen can put it further. Its conduction edge passes over up to as many empty levels that are spread over fewer than ten atoms.", "run_times": ["r²SCAN and HSE06 on the channel's crystal (4 atoms): 11 s on 16 vCPUs (Intel Xeon).", "melt, quench and vibrations of the glass with PET-MAD, 6 runs (106 atoms): 2,206 to 2,935 s each on 4 vCPUs (AMD EPYC).", "r²SCAN relaxation of the glass in the DFT code, with no result: 943 s on 16 vCPUs (Intel Xeon).", "r²SCAN relaxation of the glass in the DFT code, 5 runs (106 atoms): 494 to 1,170 s each on 16 vCPUs (Intel Xeon).", "levels of the glass in the DFT code, once with HSE06 and twice with dielectric-dependent PBE0, 5 runs (106 atoms): 465 to 590 s each on 16 vCPUs (Intel Xeon).", "melt and quench of the insulator on the channel with PET-MAD, 10 runs (288 atoms): 866 to 2,618 s each on 16 vCPUs (AMD EPYC, Intel Xeon).", "r²SCAN relaxation of the stack in the DFT code, 10 runs (378 atoms): 513 to 1,168 s each on 16 vCPUs (Intel Xeon)."]}